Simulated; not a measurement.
{"formula": "GdY2PdPt2In3", "space_group": "Amm2", "property": "relaxed structure and formation energy", "method": {"name": "r²SCAN", "program": "dft", "known_error": "On alloys and other crystals with few anions or none in our tests, it missed measured formation enthalpies by 0.05 eV per atom and volumes by 1.5% on average. Its competing phases and elements may have used any of our builds. Put on one zero, their energies agreed within 0.13 meV per atom in nine of ten, but about one magnetic run in fifty ended in another state."}, "notes": ["A learned potential took the relaxation's first steps, and DFT finished it. No distortion of lower symmetry was looked for, except any that an order of spins or orbitals brings, so the crystal may be unstable against one.", "The values with spin–orbit coupling rest on a further run, with no atom moved and the spins started along c. All the others leave it out.", "The hull is built from a list of measured and predicted phases of these elements, in the same method. Most of those were relaxed by a learned potential and then loosely by DFT, which in a few left the potential's cell as it was.", "In our tests the cohesive energies of 22 transition metals missed by 0.4 eV per atom on average, and a compound carries its elements' errors in proportion.", "The states at the Fermi level are averaged over about 0.1 eV.", "A label such as In1 counts that element's sites, in the structure's order.", "Our list of phases has no other structure of this formula, so none was compared.", "r²SCAN can choose the wrong magnetic order in a metal."], "caution": "Some of these results are doubtful; see the notes after them.", "structure": {"cell": {"a": 3.834, "b": 13.316, "c": 7.679}, "sites": [["Gd", "2a", 0, 0, 0], ["Y", "4d", 0, 0.2056, 0.3826], ["Pd", "2a", 0, 0, 0.5887], ["Pt", "4e", 0.5, 0.1668, 0.0884], ["In", "2b", 0.5, 0, 0.3326], ["In", "4e", 0.5, 0.1292, 0.7161]], "relaxed_in": "r²SCAN", "before_relaxation": {"source": "a calculated one from the Open Quantum Materials Database", "space_group": "Amm2", "cell": {"a": 3.848, "b": 13.393, "c": 7.728}, "sites": [["Gd", "2a", 0, 0, 0], ["Y", "4d", 0, 0.2049, 0.3839], ["Pd", "2a", 0, 0, 0.5905], ["Pt", "4e", 0.5, 0.1661, 0.0888], ["In", "2b", 0.5, 0, 0.3331], ["In", "4e", 0.5, 0.1299, 0.7175]]}}, "values": {"formation_energy_eV_per_atom": -1.056, "energy_above_hull_meV_per_atom": 1, "cohesive_energy_eV_per_atom": 4.94, "band_gap_eV": 0.0, "states_at_fermi_level_per_eV_per_atom": 0.69, "unenhanced_sommerfeld_coefficient_mJ_per_K2_per_mol_of_atoms": 1.62, "density_g_per_cm3": 9.96, "volume_Å3_per_atom": 21.78, "magnetic_order": "antiferromagnetic", "kind_of_order_is_decided_in_this_method": false, "net_moment_μB_per_formula_unit": 0.0, "formation_energy_with_spin_orbit_eV_per_atom": -1.05, "band_gap_with_spin_orbit_eV": 0.0, "states_at_fermi_level_with_spin_orbit_per_eV_per_atom": 0.59, "dimensions_of_bonding": 3, "is_polar": true, "nearest_neighbours_Å": {"Pd–In": 2.75, "Pt–In": 2.89, "Gd–Pt": 3.01, "Y–Pt": 3.01}, "neighbours": {"Gd": "4 Pt at 3.01 Å, 1 Pd at 3.16 Å and 6 In (2 at 3.19 and 4 at 3.37 Å)", "Y": "4 Pt at 3.01 Å, 1 Pd at 3.16 Å and 6 In (2 at 3.19 and 4 at 3.36 Å)", "Pd": "6 In (2 at 2.75 and 4 at 2.76 Å), 1 Gd at 3.16 Å and 2 Y at 3.16 Å", "Pt": "3 In (1 at 2.89, 1 at 2.90 and 1 at 2.91 Å), 4 Y at 3.01 Å and 2 Gd at 3.01 Å", "In1": "2 Pd at 2.75 Å, 2 Pt at 2.91 Å, 2 Gd at 3.19 Å and 4 Y at 3.36 Å", "In2": "2 Pd at 2.76 Å, 2 Pt at 2.89 and 2.90 Å, 4 Y (2 at 3.19 and 2 at 3.36 Å) and 2 Gd at 3.37 Å"}, "shortest_distances_of_other_pairs_Å": {"In–In": 3.41, "Gd–Gd": 3.83, "Y–Y": 3.83, "Pd–Pd": 3.83, "Pt–Pt": 3.83}, "lowest_mixture_of_other_formulas": [{"formula": "Y3PdPt2In3", "space_group": "P-62m", "share_of_atoms": 0.667, "formation_energy_eV_per_atom": -1.072, "structure_is_from": "OQMD"}, {"formula": "Gd3PdPt2In3", "space_group": "P-62m", "share_of_atoms": 0.333, "formation_energy_eV_per_atom": -1.027, "structure_is_from": "OQMD"}], "energy_above_that_mixture_meV_per_atom": 1}, "notes_on_the_results": {"notes": ["The formation energy is relative to ferromagnetic hcp Gd, hcp Y (ferromagnetic in r²SCAN, unlike the real metal; the moments lower that metal by about 40 meV per Y atom), fcc Pd (ferromagnetic in r²SCAN, unlike the real metal; the moments lower that metal by about 10 meV per Pd atom), fcc Pt and tetragonal In.", "The magnetic order is undecided, since the lowest states are too close to rank with confidence."]}, "run_times": {"relaxation_and_ground_state": ["The learned potential PET-OMat, first guess at the structure, which DFT may not use (9 atoms): 7 s on 4 vCPUs (Intel Xeon).", "r²SCAN single point, 5 runs (9 atoms, spin-polarised): from 33 s (54 k-points) to 49 s (192 k-points, light settings) on 4 vCPUs (Intel Xeon), summing to 3.6 min.", "r²SCAN single point, 8 runs (spin-polarised): from 21 s (18 atoms, 84 k-points, light settings) to 2.0 min (18 atoms, 270 k-points) on 16 vCPUs (Intel Xeon), summing to 5.8 min.", "r²SCAN relaxation, 4 runs (spin-polarised): from 41 s (9 atoms, 224 k-points, 6 steps) to 5.2 min (18 atoms, 270 k-points, 4 steps) on 16 vCPUs (Intel Xeon), summing to 12 min.", "r²SCAN single point with band energies (18 atoms, 270 k-points, bands at 164 k-points, spin-polarised): 5.3 min on 16 vCPUs (Intel Xeon).", "r²SCAN single point with density of states (18 atoms, 60 k-points, 480-point k-mesh for the density of states, spin-polarised): 1.7 min on 16 vCPUs (Intel Xeon).", "r²SCAN+SOC single point with density of states (18 atoms, 60 k-points, 480-point k-mesh for the density of states): 2.7 min on 16 vCPUs (Intel Xeon).", "Together these used 7.6 vCPU-hours."]}}